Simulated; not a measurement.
{"formula": "Y3AlVS7", "space_group": "P6_3", "property": "altermagnetism and spin splitting", "method": {"name": "r²SCAN", "program": "dft", "known_error": "Its classing of a given order agreed with a second analysis for all 137 antiferromagnets in our tests, and r²SCAN overstated the largest splitting by 40% in the one metal that we set against photoemission (Yang et al., arXiv:2405.12575)."}, "notes": ["These values belong to the calculated collinear order, which may well not be the real one, and another order would have others.", "A mean splitting is over a k-mesh with points where symmetry allows no splitting, which in our tests made it typically 5% too low, and can hide most of a small one.", "The remaining notes are on the crystal's structure and ground state.", "r²SCAN can choose the wrong magnetic order, or give one to a crystal that really has none."], "caution": "Some of these results are doubtful; see the notes after them.", "structure": {"cell": {"a": 9.629, "c": 6.156}, "sites": [["Y", "6c", 0.1535, 0.3789, 0], ["Al", "2b", "1/3", "2/3", 0.4254], ["V", "2a", 0, 0, 0.3406], ["S", "2b", "1/3", "2/3", 0.788], ["S", "6c", 0.0919, 0.5712, 0.2707], ["S", "6c", 0.1029, 0.2365, 0.5932]], "relaxed_in": "r²SCAN", "starting_structure": "a guess, made by putting other elements into another crystal's structure, and relaxing or resizing it with learned potentials"}, "values": {"is_altermagnet": true, "largest_spin_moment_within_a_sphere_μB": 2.18, "wave_type": "g", "mean_splitting_in_the_top_1_eV_of_filled_states_eV": 0.006, "mean_splitting_in_the_bottom_1_eV_of_empty_states_eV": 0.025, "largest_splitting_in_those_filled_states_eV": 0.065, "is_clearly_below_other_sorts_of_order": false, "best_other_order_less_best_altermagnet_meV_per_magnetic_atom": 0.0}, "ground_state": {"method": "r²SCAN", "program": "dft", "energy_above_hull_meV_per_atom": 0, "magnetic_order": "antiferromagnetic"}, "notes_on_the_results": {"notes": ["In the calculated order, spins are opposed in all of the V–V pairs at 3.08 Å. The real crystal's pattern can be another.", "It is an altermagnet, of g-wave type. No translation or inversion takes one spin's atoms to the other's, but a sixfold screw rotation does. So the two spins' bands are split, with a sign that changes across four surfaces through Γ. Of the orders that were searched, the best that isn't an altermagnet lies within 0.5 meV per V of it, which is too close to rank. That compares the best order of each sort on the structure and k-points of the search's rougher runs, and so leaves out what each gains by relaxing. The two oppose about the same shares of the near pairs of spins, so a list of orders by those shares may show them as one. An order that alternates from cell to cell is no altermagnet. For each of the 3 distinct ways to double the cell, the one that is most like this order was also run, with no atom moved from this order's own relaxed structure. The lowest of those, which alternates across the (100) planes, lies within 0.5 meV per V of it, which is too close to rank. The energy that is given for the best other order counts the lowest of the doubled cells too.", "The splittings leave out spin–orbit coupling, and are between each band and the same band of the other spin at its k-point. The largest splitting found in the top 1 eV of the filled states is 0.065 eV, between −0.45 and −0.39 eV from the valence top, at a point near k = (0.31, 0.35, 0.37). Bands are paired in order of energy, which understates a splitting where they cross. Here k is in the reciprocal axes of the conventional cell.", "The remaining notes are on the crystal's structure and ground state.", "Without a U, the gap in r²SCAN of a compound with moments on an open d shell can be several times too narrow."]}, "run_times": {"this_property": ["r²SCAN single point, 3 runs (48 atoms, 48 k-points, spin-polarised): 28 to 68 s each on 16 vCPUs (AMD EPYC), summing to 2.7 min."]}}